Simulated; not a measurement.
{"formula": "TbIr2B2", "space_group": "Fddd", "property": "orbital make-up of the electronic states", "method": {"name": "r²SCAN, with Löwdin's projections of the states", "program": "our DFT code", "known_error": "In our tests on 61 crystals, our DFT code and VASP agreed within 0.05 eV on a centre and 1 point on a share nine times in ten, but another choice of orbitals often changes a share by 10 to 60% of itself, and typically moves a centre by 0.1 eV, or by 0.3 for an early metal's d and 0.7 for a metal's p."}, "notes": ["Our DFT code projects the states on free atoms' orbitals, made orthogonal by Löwdin's method, and our own script averages over energy, so counts and shares are approximate.", "A shell's centre is the mean energy of the middle 80% of its filled states, over all its element's atoms, and its marks are the means around their 10% and 90% points. Its count includes its share of the bonds, so a formally empty shell has one too.", "Energies are from the Fermi level, and states are counted down to −12 eV, or −17 for Tb 5d and B 2p. A shell may have gaps between its marks, so its centre is a mean and needn't be a level. Weight in a distant band can pull a mark far out, and the centre too.", "Densities of states are of both spins, and are converged to about 5%, except beside narrow peaks and in dips. Those at the Fermi level are averaged over about 0.1 eV, so beside a steep edge they take in its tail.", "The rest of the states lies in shells that aren't named, such as most elements' outer s, or in no orbital, as between the atoms. Most metals' empty p shells aren't projected on, so their neighbours' counts and shares take in part of that weight.", "The d shell of Tb is wide enough to take in part of the neighbours' states, so its weight in the filled states and at the Fermi level can be too high.", "These states are calculated without spin–orbit coupling, which would split Ir 5d.", "The remaining notes are on the crystal's structure and ground state.", "Tb is calculated as trivalent, with its 4f electrons held in the core, so their moment and levels are left out. Its PAW file is pslibrary's, regenerated with an added f projector that was set by agreement with VASP.", "The ground state's values with spin–orbit coupling are our DFT code's without it, plus the changes that VASP finds in r²SCAN, since our DFT code can't add it with our PAW files that hold 4f electrons in the core."], "structure": {"origin_choice": 2, "cell": {"a": 5.824, "b": 9.281, "c": 10.784}, "sites": [["Tb", "8a", 0.125, 0.125, 0.125], ["Ir", "16g", 0.125, 0.125, 0.4971], ["B", "16f", 0.125, 0.4444, 0.125]], "relaxed_in": "r²SCAN", "starting_structure": "a calculated one from the Materials Project"}, "values": {"filled_shells": {"Tb 5d": {"electrons_per_atom": 1.9, "centre_eV": -3.46, "lower_mark_eV": -8.3, "upper_mark_eV": -0.3}, "Ir 5d": {"electrons_per_atom": 7.8, "centre_eV": -4.22, "lower_mark_eV": -7.4, "upper_mark_eV": -2.0}, "B 2p": {"electrons_per_atom": 2.5, "centre_eV": -4.66, "lower_mark_eV": -7.2, "upper_mark_eV": -1.6}}, "states_at_the_fermi_level_per_eV_per_atom": 0.41, "mean_states_per_eV_per_atom_in_ranges_from_the_fermi_level": {"−1.5 to 0 eV": 0.25, "−0.3 to 0 eV": 0.34, "0 to 0.3 eV": 0.5, "0 to 1.5 eV": 0.39}, "shares_at_the_fermi_level_percent": {"Tb 5d": 41, "Ir 5d": 28, "B 2p": 19, "the rest": 12}, "states_at_the_fermi_level_per_eV_per_atom_of_its_element": {"Tb 5d": 0.84, "Ir 5d": 0.29, "B 2p": 0.19}}, "ground_state": {"method": "r²SCAN", "program": "our DFT code", "energy_above_hull_meV_per_atom": 0, "magnetic_order_without_4f_moments": "none"}, "notes_on_the_results": {"notes": ["Within 1.5 eV of the Fermi level the density of states, per eV and atom and averaged over about 0.1 eV, is highest (0.53) at +0.15 eV. It stays above half of that from −0.42 to +1.33 eV. Within 1.5 eV of the Fermi level it is lowest (0.19) at −0.60 eV."]}, "run_times": {"this_property": ["Our DFT code, r²SCAN single point with density of states (10 atoms, 8×8×8 k-mesh, 15×15×15 k-mesh for the density of states): 26 s on 16 vCPUs (AMD EPYC)."]}}